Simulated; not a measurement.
{"formula": "Li4AlTcO6", "space_group": "C2", "property": "Bader charges", "method": {"name": "r²SCAN, with Bader's analysis of the density", "program": "our DFT code", "known_error": "In our tests on over 100 crystals, our DFT code's and VASP's mean charges of an element differed by 0.01 e in the median, and by about 0.3 e at most, in perchlorates, where our DFT code's match a calculation with all the electrons."}, "notes": ["Sites are numbered by element in the order of the structure's list, and are given only where an element's atoms differ by 0.05 e or more.", "A Bader charge is not an oxidation state: in a salt it's usually smaller, and in an alloy it also counts how the atoms share the space.", "Our own script averages the atoms' charges, and gives any maximum of the density on a bond between two like atoms of a non-metal or metalloid to those atoms.", "Electrons between the atoms, as in an electride, count as an atom's unless the density has a maximum there.", "The remaining notes are on the crystal's structure and ground state.", "Without a U, r²SCAN can turn an insulating oxide or halide with moments into a metal.", "r²SCAN can give a metal moments that are too large, or that the real one lacks, and can choose the wrong order."], "caution": "The crystal's structure or ground state is in some doubt; see the notes after the results.", "structure": {"cell": {"a": 5.053, "b": 8.599, "c": 5.069, "beta": 110.32}, "sites": [["Li", "2a", 0, 0, 0], ["Li", "2a", 0, 0.3169, 0], ["Li", "2a", 0, 0.6508, 0], ["Li", "2b", 0, 0.1485, 0.5], ["Al", "2b", 0, 0.8227, 0.5], ["Tc", "2b", 0, 0.4834, 0.5], ["O", "4c", 0.2189, 0.6585, 0.7265], ["O", "4c", 0.2385, 0.8343, 0.2751], ["O", "4c", 0.2464, 0.9749, 0.7275]], "relaxed_in": "r²SCAN", "starting_structure": "a calculated one from the Open Quantum Materials Database"}, "values": {"mean_charges_e": {"Li": 0.9, "Al": 2.58, "Tc": 2.29, "O": -1.41}, "charges_of_unlike_sites_e": {"O1": -1.44, "O2": -1.35, "O3": -1.45}, "mean_basin_volumes_Å3": {"Li": 2.9, "Al": 3.1, "Tc": 9.5, "O": 13.2}}, "ground_state": {"method": "r²SCAN", "program": "our DFT code", "energy_above_hull_meV_per_atom": 31, "magnetic_order": "ferromagnetic", "kind_of_order_is_decided_in_this_method": false}, "notes_on_the_results": {"notes": ["The remaining notes are on the crystal's structure and ground state.", "The magnetic order is undecided, since the lowest states are too close to rank with confidence.", "The gap depends on the order: in r²SCAN and on the same k-points, another state, with opposed spins and no net moment, has a gap of 0.38 eV."]}, "run_times": {"this_property": ["Our DFT code, r²SCAN single point with Bader charges (12 atoms, 10×10×10 k-mesh, spin-polarised): 97 s on 16 vCPUs (Intel Xeon)."]}}